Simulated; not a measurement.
{"formula": "Bi", "space_group": "Pm-3m", "property": "optical response and colour of a metal", "method": {"name": "r²SCAN+rVV10", "program": "dft", "known_error": "In our tests on 21 metals, its reflectance near 633 nm missed the measured one by 4 percentage points in the median, but by 19 to 28 in copper, TiN and AuAl₂, and in an earlier test by 38 in VN."}, "notes": ["The spectrum is that of independent particles, without local fields or spin–orbit coupling. The free electrons' damping isn't calculated, but taken as 0.1 eV. The transitions between bands are smeared by 0.1 eV, and their lifetimes, which would smooth peaks and dips, are left out.", "A reflectance is a flat surface's at normal incidence, and the colour is that of its mirror reflection in daylight. They and ε are means over polarisations. The film is free-standing and has that mean ε, and the sunlight is AM1.5G. The sphere is far smaller than the wavelength, and a value for a range is a mean over photon energy.", "The lowest plasmon is taken as the first energy at which ε₁ rises through zero with an ε₂ under 2, or under 5 if that zero is sharp. The strongest peak of energy loss can lie far higher.", "The remaining notes are on the crystal's structure and ground state.", "A measured crystal that otherwise matches it is reported with a distortion to a lower symmetry, which the calculated one lacks."], "values": {"unscreened_plasma_energy_of_free_electrons_eV": 11.56, "lowest_plasmon_eV": 5.23, "interband_onset_eV": null, "reflectance_percent": {"450 nm": 98, "550 nm": 98, "633 nm": 98, "650 nm": 98}, "permittivity_at_633_nm": {"ε1": -34, "ε2": 2.0}, "interband_ε2": {"0.5 eV": 15, "0.75 eV": 3.6, "1 eV": 1.5, "1.25 eV": 0.75, "1.5 eV": 0.43, "2 eV": 0.19, "3 eV": 0.06, "5 eV": 0.04}, "plasmonic_quality_−ε1/ε2_at_633_nm": 17, "colour_CIELAB": {"L*": 99, "a*": 0, "b*": 0, "C*": 0}, "sunlight_absorbed_by_an_opaque_piece_percent": 2, "daylight_through_a_10_nm_film_percent": 28, "absorption_of_a_small_sphere_in_water_um2_per_um3": {"400 to 700 nm": 1.1, "700 to 1350 nm": 0.18}, "mean_interband_ε2_from_800_to_2500_nm": 2.8}, "structure": {"cell": {"a": 3.233}, "sites": [["Bi", "1a", 0, 0, 0]], "relaxed_in": "r²SCAN+rVV10", "starting_structure": "a calculated one from the Alexandria database"}, "ground_state": {"method": "r²SCAN+rVV10", "program": "dft", "energy_above_hull_meV_per_atom": 53, "magnetic_order": "none"}, "notes_on_the_results": {"notes": ["With the transitions between bands, the lowest plasmon lies at 5.23 eV, where the mean ε₁ rises through zero and ε₂, with the free electrons' part, is 0.18.", "Up to 8 eV, the mean ε₂ of the transitions between bands has a local peak of 9.3 at 6.4 eV. It is already over 1 at 0.3 eV, the lowest energy that is looked at, so no onset is given. But it falls under 1 higher up. Counting only energies below 5 eV, it stays there longest from 1.14 eV, and that stretch ends at 5.63 eV. A clear window, in which it stays under 1 just above the plasmon, is looked for only where the plasmon lies under 5 eV.", "Between 0.5 and 5 eV, a small sphere of it in water absorbs with its most prominent peak at 4.38 eV, where its cross-section for each volume is 2637 μm² per μm³ and ε is −3.5 + 0.18i. The sphere's plasmon needs ε₁ near −3.5 and a small ε₂.", "The remaining notes are on the crystal's structure and ground state.", "The crystal's relaxation began in space group Pmma with 2 atoms in the primitive cell, and ended within 0.03 Å of the higher symmetry of space group Pm-3m.", "The crystal lies 53 meV per atom above another structure of this formula, a measured one (COD 9009658) in space group R-3m."]}, "run_times": {"this_property": ["r²SCAN+rVV10 single point with independent-particle optics (1 atom, 13×13×13 k-mesh, 19 bands, k·p interpolation between the k-points): 10 s on 4 vCPUs (AMD EPYC)."]}}